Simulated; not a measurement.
{"formula": "Ca2Ir3PtSn4", "space_group": "P-4m2", "property": "Bader charges", "method": {"name": "r²SCAN, with Bader's analysis of the density", "program": "our DFT code", "known_error": "In our tests on over 100 crystals, our DFT code's and VASP's mean charges of an element differed by 0.01 e in the median, and by about 0.3 e at most, in perchlorates, where our DFT code's match a calculation with all the electrons."}, "notes": ["Sites are numbered by element in the order of the structure's list, and are given only where an element's atoms differ by 0.05 e or more.", "A Bader charge is not an oxidation state: in a salt it's usually smaller, and in an alloy it also counts how the atoms share the space.", "Our own script averages the atoms' charges, and gives any maximum of the density on a bond between two like atoms of a non-metal or metalloid to those atoms.", "Electrons between the atoms, as in an electride, count as an atom's unless the density has a maximum there.", "The values leave out spin–orbit coupling."], "structure": {"cell": {"a": 4.38, "c": 11.207}, "sites": [["Ca", "2g", 0, 0.5, 0.2494], ["Ir", "1a", 0, 0, 0], ["Ir", "2g", 0, 0.5, 0.6342], ["Pt", "1b", 0.5, 0.5, 0], ["Sn", "1c", 0.5, 0.5, 0.5], ["Sn", "1d", 0, 0, 0.5], ["Sn", "2g", 0, 0.5, 0.8657]], "relaxed_in": "r²SCAN", "starting_structure": "a calculated one from the Alexandria database"}, "values": {"mean_charges_e": {"Ca": 1.47, "Ir": -1.37, "Pt": -0.97, "Sn": 0.54}, "charges_of_unlike_sites_e": {"Ir1": -0.94, "Ir2": -1.59, "Sn1": 0.6, "Sn2": 0.6, "Sn3": 0.48}, "mean_basin_volumes_Å3": {"Ca": 14.3, "Ir": 27.2, "Pt": 24.5, "Sn": 20.0}}, "ground_state": {"method": "r²SCAN", "program": "our DFT code", "energy_above_hull_meV_per_atom": 75, "magnetic_order": "none"}, "run_times": {"this_property": ["Our DFT code, r²SCAN single point with Bader charges (10 atoms, 384 k-points): 46 s on 4 vCPUs (AMD EPYC)."]}}